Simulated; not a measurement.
{"formula": "Ca3In2", "space_group": "P4_2/mnm", "property": "orbital make-up of the electronic states", "method": {"name": "r²SCAN, with Löwdin's projections of the states", "program": "our DFT code", "known_error": "In our tests on 61 crystals, our DFT code and VASP agreed within 0.05 eV on a centre and 1 point on a share nine times in ten, but another choice of orbitals often changes a share by 10 to 60% of itself, and typically moves a centre by 0.1 eV, or by 0.3 for an early metal's d and 0.7 for a metal's p."}, "notes": ["Our DFT code projects the states on free atoms' orbitals, made orthogonal by Löwdin's method, and our own script averages over energy, so counts and shares are approximate.", "A shell's centre is the mean energy of the middle 80% of its filled states, over all its element's atoms, and its marks are the means around their 10% and 90% points. Its count includes its share of the bonds, so a formally empty shell has one too.", "Energies are from the Fermi level, and states are counted down to −17 eV. A shell may have gaps between its marks, so its centre is a mean and needn't be a level. Weight in a distant band can pull a mark far out, and the centre too.", "Densities of states are of both spins, and are converged to about 5%, except beside narrow peaks and in dips. Those at the Fermi level are averaged over about 0.1 eV, so beside a steep edge they take in its tail.", "The rest of the states lies in shells that aren't named, such as most elements' outer s, or in no orbital, as between the atoms. Most metals' empty p shells aren't projected on, so their neighbours' counts and shares take in part of that weight.", "The empty d shell of Ca is projected on for the shares, and not for the counts.", "The d shell of Ca is wide enough to take in part of the neighbours' states, so its weight at the Fermi level can be too high.", "These states are calculated without spin–orbit coupling, which would split In 5p."], "caution": "The crystal's structure or ground state is in some doubt; see the notes after the results.", "structure": {"cell": {"a": 8.839, "c": 7.995}, "sites": [["Ca", "4d", 0, 0.5, 0.25], ["Ca", "4f", 0.1513, 0.1513, 0], ["Ca", "4g", 0.3033, 0.6967, 0], ["In", "8j", 0.3758, 0.3758, 0.2025]], "relaxed_in": "r²SCAN", "starting_structure": "a calculated one from the Alexandria database"}, "values": {"filled_shells": {"In 5s": {"electrons_per_atom": 1.5, "centre_eV": -5.28, "lower_mark_eV": -7.0, "upper_mark_eV": -2.4}, "In 5p": {"electrons_per_atom": 3.1, "centre_eV": -1.49, "lower_mark_eV": -4.1, "upper_mark_eV": -0.3}}, "states_at_the_fermi_level_per_eV_per_atom": 0.58, "mean_states_per_eV_per_atom_in_ranges_from_the_fermi_level": {"−1.5 to 0 eV": 0.67, "−0.3 to 0 eV": 0.65, "0 to 0.3 eV": 0.53, "0 to 1.5 eV": 0.76}, "shares_at_the_fermi_level_percent": {"Ca 3d": 47, "In 5p": 38, "In 5s": 2, "the rest": 13}, "states_at_the_fermi_level_per_eV_per_atom_of_its_element": {"Ca 3d": 0.46, "In 5s": 0.028, "In 5p": 0.55}}, "ground_state": {"method": "r²SCAN", "program": "our DFT code", "energy_above_hull_meV_per_atom": 16, "magnetic_order": "ferromagnetic", "kind_of_order_is_decided_in_this_method": false}, "notes_on_the_results": {"notes": ["Within 1.5 eV of the Fermi level the density of states, per eV and atom and averaged over about 0.1 eV, is highest (1.17) at +1.25 eV. Within 1.5 eV of the Fermi level it is lowest (0.49) at +0.35 eV.", "The remaining notes are on the crystal's structure and ground state.", "DFT often gives a metal weak moments that the real one lacks, so this one's may not be real."]}, "run_times": {"this_property": ["Our DFT code, r²SCAN single point with density of states, 4 runs (20 atoms, 80 k-points, 576-point k-mesh for the density of states, spin-polarised): 2.2 to 2.5 min each on 16 vCPUs (AMD EPYC), summing to 9.3 min.", "Of these, the runs added for the analysis of the shells (methods run: r²SCAN) used 72 vCPU-minutes.", "Of these, the runs added for the analysis of the Fermi level (methods run: r²SCAN) used 77 vCPU-minutes.", "A calculation may also rest on runs that weren't added for it."]}}